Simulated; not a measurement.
{"formula": "YMgAl", "space_group": "P-62m", "property": "surface energy and work function", "of": {"face": "(1 0 -1 0)", "terminations": ["Al, with Y at 0.64 Å beneath it as cut", "Mg, with YMgAl at 1.54 Å beneath it as cut"]}, "method": {"name": "r²SCAN on a slab", "program": "dft", "known_error": "In our r²SCAN tests, work functions were 0.2 eV too low on average and up to 0.7 (37 faces of 16 crystals), and five elements' mean surface energies within 21% of measurement; compounds' are untested."}, "notes": ["The surface stress is rough: in our test on one face of a metal, it went from 0.8 to 1.9 N/m with the mesh and the thickness.", "The cut breaks 17.9 Y–Mg (3.31 to 3.58 Å), 9.0 Mg–Al (2.86 Å), 9.0 Y–Al (3.15 to 3.19 Å) and 6.0 Y–Y (3.78 Å) bonds per nm², for the two new faces together.", "The slab's two sides differ, so its energy and stress are their means, and any pair of numbers is in the order of the terminations.", "The slab is bare and stoichiometric. A learned potential (PET-OMat) chose its cut and starting positions, from which r²SCAN relaxed it, with its middle held. A reconstruction may have been missed, and no other thickness was tried."], "caution": "The crystal's structure or ground state is in some doubt; see the notes after the results.", "structure": {"cell": {"a": 7.361, "c": 4.551}, "sites": [["Y", "3f", 0.4332, 0, 0], ["Mg", "3g", 0.7591, 0, 0.5], ["Al", "1a", 0, 0, 0], ["Al", "2d", "1/3", "2/3", 0.5]], "relaxed_in": "r²SCAN", "starting_structure": "a calculated one from the Materials Project", "slab": {"atoms": 18, "thickness_A": 12.7, "surface_cell": {"a": 4.55, "b": 7.36, "gamma": 90.0}}}, "values": {"mean_surface_energy_J_per_m2": 1.3, "work_function_eV": [3.92, 3.49], "mean_tensile_surface_stress_averaged_over_directions_N_per_m": 0.6, "outer_atoms_move_out_from_slab_middle_A": [{"Al": -0.17}, {"Mg": -0.18}]}, "ground_state": {"method": "r²SCAN", "program": "dft", "energy_above_hull_meV_per_atom": 0, "magnetic_order": "none"}, "notes_on_the_results": {"notes": ["Another cut of this face gives 1.33 J/m², as the mean of its two sides.", "The remaining notes are on the crystal's structure and ground state.", "Learned potentials relaxed some other structures of this formula and put them higher, and DFT didn't calculate them, so one may still be lower."]}, "run_times": {"this_property": ["The learned potential PET-OMat, first guess at the structure, which DFT may not use (9 atoms): 11 s on 4 vCPUs (AMD EPYC).", "The learned potential PET-OMat, screening and relaxations of candidate slabs, 3 runs (at most 112 atoms): from 19 s (1 face) to 2.8 min (11 faces) on 16 vCPUs (AMD EPYC), summing to 3.7 min.", "r²SCAN relaxation in a fixed cell, 4 runs (cell with vacuum): from 21 s (27 atoms, 25 k-points, 5 steps) to 70 s (36 atoms, 25 k-points, 4 steps) on 16 vCPUs (AMD EPYC), summing to 2.5 min.", "r²SCAN single point, 4 runs (cell with vacuum): from 18 s (27 atoms, 64 k-points) to 68 s (36 atoms, 49 k-points) on 16 vCPUs (AMD EPYC), summing to 2.6 min.", "r²SCAN single point, 3 runs (9 atoms): from 22 s (960 k-points) to 72 s (1,127 k-points) on 4 vCPUs (AMD EPYC), summing to 2.7 min.", "Together these used 2.5 vCPU-hours.", "These runs were for 4 cuts of its faces together."]}}